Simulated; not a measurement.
{"formula": "Bi4SnTe7", "space_group": "P-3m1", "property": "point defect", "of": {"defect": "Bi vacancy", "site": ["Bi", "2d", "1/3", "2/3", 0.159]}, "method": {"name": "HSE06 supercell at one k-point, with the atoms held where r²SCAN+rVV10 left them after a search in PBEsol, and corrected for its size", "program": "VASP 6.6.1, with our DFT code for the band gap and the permittivities, and pydefect 0.10.1 for the correction", "known_error": "This sort of defect wasn't checked systematically, but donors' levels deeper than 0.1 eV were 0.3 eV from measured ones on average, and anion vacancies' 0.5 eV."}, "notes": ["At a charge of −1 or above, the vacancy's holes can bond the anions around it in many ways. So further starting structures brought those anions together, or moved one towards the empty site. The most promising new structures, if any, were also relaxed in r²SCAN+rVV10, and count where it finds them clearly lower. A still lower one isn't ruled out.", "The remaining notes are on the crystal's structure and ground state.", "Without spin–orbit coupling, the gap in r²SCAN+rVV10 of a compound of Pb, Bi or Po can be far wider than the real one, as it is in PbTe and Bi₂Te₃.", "With spin–orbit coupling a gap in r²SCAN+rVV10 is usually too narrow, so it needn't be nearer the real one than the gap without."], "caution": "Some of these results are doubtful; see the notes after them.", "values": {"host_band_gap_eV": 0.81, "stable_charges": [1, -3], "transition_levels": [{"charges": "+1/-3", "above_valence_band_eV": 0.22, "below_conduction_band_eV": 0.6}]}, "structure": {"cell": {"a": 4.407, "c": 24.574}, "sites": [["Bi", "2d", "1/3", "2/3", 0.159], ["Bi", "2d", "1/3", "2/3", 0.4172], ["Sn", "1a", 0, 0, 0], ["Te", "1b", 0, 0, 0.5], ["Te", "2c", 0, 0, 0.2281], ["Te", "2d", "1/3", "2/3", 0.6523], ["Te", "2d", "1/3", "2/3", 0.9246]], "relaxed_in": "r²SCAN+rVV10", "starting_structure": "a calculated one from the Materials Project"}, "ground_state": {"method": "r²SCAN+rVV10", "program": "our DFT code", "energy_above_hull_meV_per_atom": 1, "magnetic_order": "none"}, "notes_on_the_results": {"notes": ["Charges from +1 to −3 were calculated, in a supercell of 84 atoms whose images lie 11.7 Å apart. There, at one mean-value k-point, away from Γ, VASP relaxed 23 defect structures with PBEsol, and then, with r²SCAN+rVV10, the best at each charge that the defect held. A relaxation stops, often at its first step in the second functional, once it is predicted to gain under 4 meV more in the first or 8 meV in the second, and that gain is counted. One that runs out of steps may have up to 50 meV left. The size correction (after Kumagai and Oba) uses a static permittivity taken as 29 to 148 by axis. In our DFT code's perturbation theory with r²SCAN a polar vibration is too near zero in frequency to fix the permittivity, and that vibration is taken as real and very soft. Of two sites it is on the one that is lowest at a charge of −3, by 0.29 eV in PBEsol. Its other charges were started only there, and on another site its levels may differ.", "VASP then ran HSE06 on four of the defect's structures and on the perfect cell, with the atoms held. Those are the states that were stable in r²SCAN or might become so, and the hybrid hasn't tested any other charge. The valence-band top is the perfect cell's highest level, moved by r²SCAN's step from its k-point to the true top, and the gap of 0.8 eV is HSE06's by our DFT code. Spin–orbit coupling is left out, and may narrow that gap by up to about 1 eV.", "As the Fermi level rises through the gap, the defect's charge goes from +1 to −3. (+1/−3) lies 0.22 eV above the valence-band top and 0.60 eV below the conduction-band bottom. It takes more than one electron at once (negative U), and there the charge 0 lies 0.59 eV higher, −1 lies 0.42 eV higher by a hydrogen-like estimate and −2 lies 0.21 eV higher by a hydrogen-like estimate.", "Counting from the valence-band top, the study from r²SCAN+rVV10's energies, in the same gap, has (+1/−3) at 0.15 eV.", "At a charge of −3, its 6 nearest Te (at first 3.06 to 3.27 Å away) move about 0.05 Å inwards. At a charge of +1, one Te atom nearby moves 2.7 Å, into the empty site, and then has 4 Te at 2.91 to 3.26 Å.", "At a charge of +1 it has in effect become Te on Bi's site beside a vacancy of Te. No barrier to that change was calculated, so a plain vacancy may persist, with other levels. Only the nearest neighbours are listed, so longer bonds may be left out.", "The remaining notes are on the crystal's structure and ground state.", "Spin–orbit coupling takes the ground state's density of states at the Fermi level from 0.00 to 0.03 per eV per atom."]}, "run_times": {"this_property": ["Our DFT code, r²SCAN single point, 2 runs (12 atoms): 9 s (25 k-points) and 14 s (144 k-points) on 4 vCPUs (AMD EPYC).", "Our DFT code, r²SCAN single point with band energies (12 atoms, 98 k-points, bands at 39 k-points): 11 s on 16 vCPUs (AMD EPYC).", "Our DFT code, r²SCAN single point with band energies, 2 runs (12 atoms, 98 k-points): 14 s (bands at 3 k-points) and 14 s (bands at 4 k-points) on 4 vCPUs (AMD EPYC).", "Our DFT code, HSE06 single point with band energies (12 atoms, 36 k-points, bands at 5 k-points): 2.5 min on 16 vCPUs (AMD EPYC).", "Our DFT code, r²SCAN DFPT Γ-point phonons, permittivity and Born charges with their ground state (12 atoms, 144 k-points, 288-point k-mesh for the density and further k-points of its own for the field's response): 5.6 min on 16 vCPUs (AMD EPYC).", "pydefect, finite-size charge corrections, 28 runs: 2 to 4 s each on 4 vCPUs, summing to 75 s.", "Its runs, timed or not, include those on the perfect crystal, and the semilocal search for the defect's structures."]}}